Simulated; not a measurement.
{"formula": "Y3Mg3AgAl2", "space_group": "P-62m", "property": "Bader charges", "method": {"name": "r²SCAN, with Bader's analysis of the density", "program": "our DFT code", "known_error": "In our tests on over 100 crystals, our DFT code's and VASP's mean charges of an element differed by 0.01 e in the median, and by about 0.3 e at most, in perchlorates, where our DFT code's match a calculation with all the electrons."}, "notes": ["A Bader charge is not an oxidation state: in a salt it's usually smaller, and in an alloy it also counts how the atoms share the space.", "Our own script averages the atoms' charges, and gives any maximum of the density on a bond between two like atoms of a non-metal or metalloid to those atoms.", "Electrons between the atoms, as in an electride, count as an atom's unless the density has a maximum there."], "structure": {"cell": {"a": 7.446, "c": 4.418}, "sites": [["Y", "3f", 0.4194, 0, 0], ["Mg", "3g", 0.7576, 0, 0.5], ["Ag", "1a", 0, 0, 0], ["Al", "2d", "1/3", "2/3", 0.5]], "relaxed_in": "r²SCAN", "starting_structure": "a calculated one from the Open Quantum Materials Database"}, "values": {"mean_charges_e": {"Y": 1.48, "Mg": 1.3, "Ag": -3.04, "Al": -2.64}, "mean_basin_volumes_Å3": {"Y": 18.8, "Mg": 8.9, "Ag": 45.2, "Al": 41.9}}, "ground_state": {"method": "r²SCAN", "program": "our DFT code", "energy_above_hull_meV_per_atom": 0, "magnetic_order": "none"}, "run_times": {"this_property": ["Our DFT code, r²SCAN single point with Bader charges (9 atoms, 539 k-points): 28 s on 4 vCPUs (AMD EPYC)."]}}